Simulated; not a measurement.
{"material": "amorphous SiO₂/largely crystalline HfO₂ with an oxide layer of 75% Sm and 25% Ti", "family": "dipole layers between amorphous silica and largely crystalline hafnia", "design": {"dopant": "Ti", "codopant": "Sm", "share": 75}, "added_cations_1e14_per_cm2": {"Sm": 5.44, "Ti": 1.81}, "method": "Learned potentials made this structure. NEP89 quenched the two films, and PET-MAD relaxed them, and then, with every mass set to 25 u, melted the middle of the stack at 5000 K, held it at 3200 K for 4.5 ps, cooled it to 1400 K in 9 ps and then to 100 K, and relaxed it. r²SCAN in our DFT code at 500 eV (PAW, Γ point, dipole correction) then relaxed it for up to 12 steps, towards 0.12 eV/Å. Atoms tagged 0 stayed where the potentials put them, and those tagged 2 moved as one body. The undoped stacks' and crystalline oxides' values were calculated beforehand in our DFT code, with the same PAW files. A threshold shift is the vacuum step of a blank, which is the same stack with a layer of HfO₂, less this stack's. The learned potential is poor for open 4f shells, so it melted Y in place of Sm, and only the DFT relaxation tells the two apart. There Sm is trivalent, with its 4f electrons held in the core, so their levels are left out of the gap.", "check_against_measurements": "This method missed its check: for six elements, differences between mean shifts were 0.32 V off, where 0.25 was allowed and predicting no change gives 0.44. That supports a large change's direction, and not its size. The other quantities are unchecked. No measured shift was compared for Sm. Measured with Ti alone, in other stacks: about +0.25 V for 1 nm of its oxide (Maeng et al., Applied Physics Letters 96, 082905, 2010).", "limits": "There is no silicon channel, gate metal or fixed charge, and the layer was put at the interface by hand. The potentials have no explicit long-range electrostatics. PET-MAD's energies favour large dipoles more than r²SCAN's do, so it probably exaggerates differences between layers. The slab's free faces can set its gap. The melt's height is fixed by an assumed volume for each oxide, which the added thickness mostly repeats.", "note": "This is one small glass. Its step scatters from glass to glass by 0.6 to 1.2 V, depending on the layer, so only the mean of many is a prediction. A state's shares are as our DFT code divides it among the atoms, and another division would give other shares.", "caution": "Some of these results are doubtful; see the notes after them.", "zero_of_the_shifts": "The blank only adds HfO₂ to HfO₂, which should shift nothing, yet its vacuum step lies 0.26 ± 0.05 V from that of the stack with no layer, for an unknown cause. So the zero of these shifts is unsure by about that much, and those from the blank were mostly more negative than the measured ones.", "threshold_shift_of_all_cells_V": {"mean": -0.375, "standard_error": 0.073, "cells": 128, "mean_from_the_stack_with_no_layer": -0.11}, "r2SCAN": {"vacuum_step_hafnia_less_silica_eV": -1.546, "slab_gap_eV": 4.192, "highest_filled_state_shares": {"Si": 0.0, "O": 0.95, "Hf": 0.04, "Ti": 0.0, "Sm": 0.0}, "lowest_empty_state_shares": {"Si": 0.02, "O": 0.21, "Hf": 0.0, "Ti": 0.76, "Sm": 0.01}, "threshold_shift_V": -0.759, "largest_force_left_eV_per_angstrom": 0.094, "dopants": {"Sm": {"effective_coordination_number": 5.21, "oxygen_bond_angstrom": 2.342, "share_of_its_oxygens_on_Si": 0.58, "share_of_its_oxygens_on_Hf": 0.5}, "Ti": {"effective_coordination_number": 3.87, "oxygen_bond_angstrom": 1.803, "share_of_its_oxygens_on_Si": 0.75, "share_of_its_oxygens_on_Hf": 0.12}}, "Si_O_Si_bridges": 38, "oxygens_on_one_Si": 20, "O_O_bonds": 0}, "structure_from_the_learned_potentials": {"cell_angstrom": [10.5, 10.5, 29.0], "elements": "Si O Si Si Si O O Si O O Si O O O O O Si O Si O O O O Si O Si Si O O O O Si O O O Si Si Si O O O Si Si Si Si O Si O O O O O O Si O O Si O O O O O O O O O Si O O Si O O Hf Hf O O O O Hf O Hf O O O O O O O Hf O O O O Hf Hf O O O Hf Hf O O Hf Hf O O O Hf O O O O O O O Hf Hf O Hf O O O O O O O O Hf O Hf O Hf Hf O O Hf O Hf O Hf O Hf Hf O O O Ti Sm O O Sm O Ti O O O O Sm Sm O Sm O O O Sm", "tags": "000101000001100001110101011000110100001110110110101011000011010011101011212221211122111211212222122122212211221122212211112211121211211221221111111111111111111111111", "positions_angstrom": [[4.517, 4.554, 6.044], [3.075, 4.313, 6.737], [4.161, 9.939, 6.061], [7.286, 8.429, 14.318], [8.043, 7.101, 6.126], [4.132, 0.766, 10.141], [4.951, 3.144, 5.387], [3.866, 0.668, 8.542], [1.1, 3.578, 8.404], [8.564, 9.489, 8.492], [5.426, 1.963, 6.404], [9.002, 1.144, 13.631], [6.573, 1.651, 12.476], [9.339, 2.092, 8.132], [1.422, 2.11, 6.296], [8.844, 5.83, 5.53], [1.598, 0.598, 6.877], [7.193, 9.875, 13.62], [2.918, 0.579, 11.217], [7.537, 8.179, 10.503], [9.036, 8.365, 6.188], [5.519, 10.36, 18.361], [6.899, 2.22, 6.97], [8.86, 7.213, 16.422], [2.257, 0.732, 8.356], [4.903, 5.557, 10.875], [8.564, 9.372, 10.142], [7.51, 6.721, 7.624], [4.508, 1.939, 7.758], [8.569, 0.456, 6.235], [1.574, 7.773, 11.834], [0.888, 9.145, 11.458], [5.689, 4.797, 7.151], [0.894, 5.402, 11.072], [2.621, 10.382, 5.842], [6.006, 6.187, 7.923], [9.541, 4.578, 6.246], [8.461, 1.982, 6.751], [3.419, 6.173, 11.054], [5.643, 6.029, 9.484], [10.028, 8.9, 10.676], [9.264, 9.726, 7.025], [5.512, 2.521, 15.91], [2.033, 6.209, 11.909], [1.624, 3.633, 6.851], [1.802, 10.121, 10.554], [7.76, 0.626, 12.656], [5.227, 0.574, 5.589], [5.878, 6.231, 12.022], [0.638, 4.596, 5.986], [10.226, 3.876, 12.893], [5.017, 7.252, 7.202], [8.225, 0.123, 11.147], [2.412, 9.995, 13.645], [9.304, 4.631, 7.879], [4.519, 5.859, 5.053], [5.155, 7.275, 5.576], [0.322, 10.137, 7.07], [8.061, 7.435, 13.324], [3.57, 10.258, 12.503], [6.736, 7.377, 5.192], [5.152, 3.468, 14.582], [4.384, 8.617, 5.154], [4.37, 9.854, 7.7], [2.114, 5.698, 13.429], [9.797, 3.446, 10.338], [10.056, 4.588, 11.483], [8.979, 3.137, 5.729], [0.912, 10.029, 12.898], [10.008, 3.449, 8.764], [3.97, 9.217, 16.517], [4.891, 3.989, 11.096], [3.694, 2.889, 22.427], [1.921, 6.566, 19.718], [8.937, 1.478, 21.942], [3.696, 1.517, 23.901], [1.946, 4.007, 22.125], [2.069, 7.939, 18.257], [0.195, 2.892, 22.422], [3.629, 5.331, 19.903], [5.456, 1.183, 19.906], [8.265, 8.685, 15.659], [5.442, 1.478, 21.941], [3.692, 6.776, 23.872], [5.483, 2.715, 18.679], [0.198, 0.132, 19.77], [7.235, 0.075, 20.188], [1.949, 9.263, 22.113], [5.383, 6.434, 19.75], [0.177, 0.552, 16.298], [7.194, 4.337, 23.946], [1.812, 5.076, 18.008], [3.691, 4.334, 23.947], [0.197, 8.147, 22.393], [5.442, 5.485, 23.511], [8.943, 4.004, 22.13], [10.403, 6.937, 16.089], [3.7, 9.573, 23.931], [8.947, 0.222, 23.519], [1.94, 1.534, 16.437], [5.442, 4.005, 22.135], [0.196, 4.337, 23.94], [7.197, 8.143, 22.398], [3.712, 3.796, 18.543], [0.193, 6.777, 23.865], [5.44, 6.732, 21.919], [2.225, 0.091, 18.016], [8.987, 6.497, 19.799], [5.451, 9.261, 22.116], [1.946, 6.736, 21.915], [1.192, 3.185, 15.474], [5.325, 5.132, 18.022], [7.191, 1.519, 23.903], [0.198, 9.574, 23.931], [0.196, 1.518, 23.892], [8.939, 1.219, 19.783], [3.698, 8.144, 22.395], [7.191, 6.777, 23.874], [7.253, 3.841, 18.554], [3.714, 7.847, 20.242], [8.99, 2.56, 18.228], [9.03, 5.063, 18.277], [8.938, 6.733, 21.916], [7.201, 9.574, 23.937], [7.349, 2.628, 20.274], [6.306, 1.147, 15.732], [0.179, 2.623, 20.289], [1.946, 5.485, 23.504], [7.296, 7.87, 20.266], [7.192, 2.89, 22.428], [0.119, 7.837, 20.115], [7.111, 9.163, 18.725], [8.944, 5.484, 23.506], [3.555, 2.64, 20.246], [7.14, 5.37, 19.925], [5.449, 0.222, 23.52], [1.95, 1.48, 21.94], [0.164, 3.92, 18.703], [8.946, 9.262, 22.114], [1.95, 0.223, 23.517], [3.671, 0.082, 20.096], [1.948, 1.2, 19.844], [3.767, 9.162, 18.557], [5.511, 7.84, 18.323], [6.686, 3.528, 16.556], [7.752, 6.164, 16.025], [4.041, 8.016, 15.308], [5.792, 5.438, 15.788], [8.746, 7.741, 18.016], [2.635, 8.561, 14.288], [8.441, 0.631, 15.871], [8.753, 5.551, 11.364], [7.553, 6.814, 11.697], [1.828, 2.588, 18.277], [5.846, 7.795, 14.757], [0.245, 5.329, 20.113], [3.984, 2.54, 16.652], [1.549, 5.485, 15.488], [4.731, 2.591, 12.595], [2.409, 0.809, 14.583], [0.302, 9.295, 18.05], [3.668, 6.321, 15.833], [2.445, 1.955, 11.924], [8.608, 10.376, 18.021], [0.581, 2.08, 13.474]]}, "structure_after_r2SCAN": {"cell_angstrom": [10.5, 10.5, 29.0], "elements": "Si O Si Si Si O O Si O O Si O O O O O Si O Si O O O O Si O Si Si O O O O Si O O O Si Si Si O O O Si Si Si Si O Si O O O O O O Si O O Si O O O O O O O O O Si O O Si O O Hf Hf O O O O Hf O Hf O O O O O O O Hf O O O O Hf Hf O O O Hf Hf O O Hf Hf O O O Hf O O O O O O O Hf Hf O Hf O O O O O O O O Hf O Hf O Hf Hf O O Hf O Hf O Hf O Hf Hf O O O Ti Sm O O Sm O Ti O O O O Sm Sm O Sm O O O Sm", "tags": "000101000001100001110101011000110100001110110110101011000011010011101011212221211122111211212222122122212211221122212211112211121211211221221111111111111111111111111", "positions_angstrom": [[4.517, 4.554, 6.044], [3.075, 4.313, 6.737], [4.161, 9.939, 6.061], [7.287, 8.338, 14.102], [8.043, 7.101, 6.126], [4.088, 0.636, 10.144], [4.951, 3.144, 5.387], [3.866, 0.668, 8.542], [1.1, 3.578, 8.404], [8.564, 9.489, 8.492], [5.426, 1.963, 6.404], [8.889, 1.143, 13.565], [6.578, 1.549, 12.218], [9.339, 2.092, 8.132], [1.422, 2.11, 6.296], [8.844, 5.83, 5.53], [1.598, 0.598, 6.877], [7.152, 9.73, 13.334], [2.778, 0.32, 11.086], [7.381, 8.21, 10.462], [9.036, 8.365, 6.188], [5.549, 10.162, 18.14], [6.899, 2.22, 6.97], [8.823, 7.097, 16.184], [2.257, 0.732, 8.356], [4.933, 5.442, 10.8], [8.54, 9.281, 10.112], [7.51, 6.721, 7.624], [4.508, 1.939, 7.758], [8.569, 0.456, 6.235], [1.524, 7.566, 11.82], [0.804, 8.894, 11.358], [5.689, 4.797, 7.151], [1.012, 5.231, 10.932], [2.621, 10.382, 5.842], [6.006, 6.187, 7.923], [9.541, 4.578, 6.246], [8.461, 1.982, 6.751], [3.505, 6.187, 10.924], [5.766, 6.02, 9.502], [9.936, 8.597, 10.609], [9.264, 9.726, 7.025], [5.464, 2.299, 15.645], [2.128, 6.058, 11.775], [1.624, 3.633, 6.851], [1.728, 9.813, 10.389], [7.749, 0.54, 12.534], [5.227, 0.574, 5.589], [5.937, 5.922, 12.017], [0.638, 4.596, 5.986], [10.182, 4.016, 12.881], [5.017, 7.252, 7.202], [8.402, 0.078, 11.085], [2.27, 9.805, 13.53], [9.304, 4.631, 7.879], [4.519, 5.859, 5.053], [5.155, 7.275, 5.576], [0.322, 10.137, 7.07], [8.078, 7.32, 13.124], [3.423, 10.002, 12.37], [6.736, 7.377, 5.192], [5.153, 3.284, 14.345], [4.384, 8.617, 5.154], [4.37, 9.854, 7.7], [2.33, 5.46, 13.244], [9.794, 3.385, 10.344], [10.092, 4.603, 11.403], [8.979, 3.137, 5.729], [0.79, 9.835, 12.756], [10.008, 3.449, 8.764], [4.071, 9.057, 16.292], [4.768, 3.87, 10.823], [3.723, 2.649, 22.186], [1.946, 6.365, 19.471], [8.966, 1.238, 21.701], [3.725, 1.276, 23.661], [1.976, 3.766, 21.884], [2.135, 7.719, 18.0], [0.224, 2.652, 22.182], [3.671, 5.12, 19.637], [5.468, 0.958, 19.676], [8.186, 8.511, 15.48], [5.472, 1.238, 21.7], [3.721, 6.536, 23.632], [5.51, 2.484, 18.437], [0.224, -0.083, 19.494], [7.257, -0.149, 19.987], [1.978, 9.023, 21.872], [5.418, 6.228, 19.507], [0.18, 0.464, 16.112], [7.224, 4.097, 23.705], [1.813, 4.903, 17.786], [3.72, 4.094, 23.706], [0.227, 7.906, 22.152], [5.472, 5.244, 23.27], [8.972, 3.764, 21.89], [10.418, 7.016, 15.964], [3.729, 9.332, 23.69], [8.976, -0.018, 23.278], [1.933, 1.397, 16.237], [5.471, 3.764, 21.894], [0.226, 4.097, 23.699], [7.226, 7.903, 22.157], [3.755, 3.575, 18.321], [0.223, 6.536, 23.624], [5.469, 6.491, 21.678], [2.284, -0.088, 17.748], [9.008, 6.287, 19.568], [5.481, 9.021, 21.875], [1.976, 6.496, 21.674], [1.135, 3.062, 15.345], [5.434, 4.887, 17.771], [7.221, 1.278, 23.662], [0.228, 9.334, 23.69], [0.225, 1.278, 23.652], [8.965, 0.982, 19.55], [3.728, 7.904, 22.154], [7.221, 6.537, 23.633], [7.245, 3.654, 18.339], [3.744, 7.625, 20.006], [8.986, 2.326, 17.924], [9.045, 4.84, 18.075], [8.968, 6.493, 21.675], [7.23, 9.333, 23.696], [7.39, 2.418, 20.019], [6.118, 0.875, 15.412], [0.173, 2.399, 20.04], [1.975, 5.244, 23.263], [7.307, 7.648, 20.038], [7.221, 2.65, 22.187], [0.146, 7.598, 19.866], [7.126, 8.957, 18.502], [8.973, 5.244, 23.265], [3.605, 2.405, 20.012], [7.159, 5.153, 19.718], [5.478, -0.018, 23.279], [1.979, 1.24, 21.699], [0.194, 3.726, 18.48], [8.976, 9.021, 21.873], [1.979, -0.018, 23.276], [3.684, -0.15, 19.868], [1.966, 0.965, 19.604], [3.796, 8.951, 18.313], [5.534, 7.629, 18.087], [6.789, 3.154, 16.285], [7.899, 5.896, 15.746], [4.051, 7.885, 15.063], [5.844, 5.259, 15.438], [8.666, 7.52, 17.803], [2.458, 8.411, 14.271], [8.359, 1.058, 15.94], [8.872, 5.634, 11.125], [7.516, 6.725, 11.515], [1.87, 2.411, 18.088], [5.85, 7.651, 14.492], [0.278, 5.103, 19.892], [3.976, 2.426, 16.421], [1.531, 5.419, 15.322], [4.631, 2.376, 12.324], [2.363, 0.668, 14.392], [0.304, 9.081, 17.622], [3.718, 6.217, 15.662], [2.253, 1.705, 11.72], [8.592, 10.21, 17.816], [0.486, 2.026, 13.29]]}, "notes_on_the_results": {"known_limit": "Where our DFT code holds a lanthanide's 4f shell in the core, it uses pslibrary's PAW files with an added f projector. That projector was set by agreement with VASP, so a repeat in VASP isn't wholly independent. "}, "run_times": ["melt and quench of 2 cells with the learned potential PET-MAD, 64 runs (165 atoms): 2,816 to 5,030 s each on 4 vCPUs (AMD EPYC, Intel Xeon).", "r²SCAN relaxation in our DFT code, 128 runs (165 atoms): 167 to 1,316 s each on 16 vCPUs (AMD EPYC, Intel Xeon).", "HSE06 single point in our DFT code, 4 runs (165 atoms): 504 to 948 s each on 16 vCPUs (AMD EPYC, Intel Xeon)."]}